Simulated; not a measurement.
{"formula": "Ba2PtP3", "space_group": "P2_1/c", "property": "electric field gradients and quadrupole couplings", "method": {"name": "r²SCAN+rVV10", "program": "dft", "known_error": "In our tests on 74 crystals, 83 quadrupole couplings of various elements lay typically 10% from the measured ones, and within 25% four times in five, though small ones can be far off."}, "notes": ["The gradients are for atoms at rest. Vzz is the tensor's principal value of largest size. A coupling is the size of eQVzz/h, for the isotope's tabulated quadrupole moment Q (Stone, IAEA, INDC(NDS)-0833, 2021). A site's number counts its element's sites in the structure's order.", "Spin–orbit coupling is left out, which can move the gradients at and beside Pt. In our tests it moved some heavy elements' by next to nothing, and Bi's in Bi₂Se₃ by over half."], "caution": "Some of these results are doubtful; see the notes after them.", "structure": {"cell": {"a": 6.476, "b": 7.157, "c": 12.878, "beta": 91.15}, "sites": [["Ba", "4e", 0.1202, 0.2459, 0.1631], ["Ba", "4e", 0.3314, 0.7481, 0.5601], ["Pt", "4e", 0.3843, 0.6031, 0.3067], ["P", "4e", 0.1862, 0.1064, 0.9036], ["P", "4e", 0.19, 0.0903, 0.404], ["P", "4e", 0.4064, 0.5752, 0.8036]], "relaxed_in": "r²SCAN+rVV10", "starting_structure": "a guess, made by putting other elements into another crystal's structure, and relaxing or resizing it with learned potentials"}, "values": {"sites": {"Ba1": {"Vzz_1e21_V_per_m2": -5.14, "asymmetry": 0.4, "Vzz_axis": "towards a neighbouring P", "isotope": "137Ba", "quadrupole_coupling_size_MHz": 29.3, "highest_NQR_line_MHz": 15.0}, "Ba2": {"Vzz_1e21_V_per_m2": -5.7, "asymmetry": 0.6, "Vzz_axis": "towards a neighbouring Pt", "isotope": "137Ba", "quadrupole_coupling_size_MHz": 32.5, "highest_NQR_line_MHz": 17.2}, "Pt": {"Vzz_1e21_V_per_m2": null}, "P1": {"Vzz_1e21_V_per_m2": 7.37, "asymmetry": 0.17}, "P2": {"Vzz_1e21_V_per_m2": 6.98, "asymmetry": 0.38}, "P3": {"Vzz_1e21_V_per_m2": 6.32, "asymmetry": 0.24}}}, "ground_state": {"method": "r²SCAN+rVV10", "program": "dft", "energy_above_hull_meV_per_atom": 13, "magnetic_order": "none"}, "notes_on_the_results": {"notes": ["In 10²¹ V/m², Vzz comes out as +38.4 (asymmetry 0.40) at Pt. That isn't given as a value, since it's what is left of large parts that cancel, on which our codes have disagreed.", "At P1, P2 and P3, a coarser mesh of k-points may change the gradient by up to a quarter, or by 0.04 × 10²¹ V/m² where it is small."]}, "run_times": {"this_property": ["r²SCAN+rVV10 single point with electric field gradients, 2 runs (24 atoms): 22 s (144 k-points) and 37 s (336 k-points) on 16 vCPUs (AMD EPYC)."]}}